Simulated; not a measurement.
{"formula": "Rb2KScF6", "space_group": "P2_1/c", "property": "lattice thermal conductivity", "of": {"temperature_K": 600}, "method": {"name": "the phonons' Boltzmann equation with three-phonon, four-phonon and isotope scattering, and wave-like tunnelling between branches, on forces from r²SCAN", "program": "The DFT code, phono3py 4.13 and FourPhonon 1.3, with our own scripts for the force constants", "known_error": "In our tests near 300 K, some in PBEsol, crystals that were too anharmonic for this method or had imaginary modes came out at 0.3 to 4 times the measured value."}, "notes": ["An element's sites are numbered in the order in which the structure lists them.", "Wavevectors q are in the reciprocal axes of the conventional cell.", "The remaining notes are on the crystal's structure and ground state.", "The gap of a halide in r²SCAN is typically 25 to 35% too narrow, by our tests."], "caution": "Some of these results are doubtful; see the notes after them.", "values": {"conductivity_W_per_m_K": null}, "structure": {"cell": {"a": 6.345, "b": 6.39, "c": 10.987, "beta": 125.09}, "sites": [["Rb", "4e", 0.2567, 0.0318, 0.7501], ["K", "2a", 0, 0, 0], ["Sc", "2d", 0.5, 0, 0.5], ["F", "4e", 0.2155, 0.0193, 0.2808], ["F", "4e", 0.2785, 0.6863, 0.0318], ["F", "4e", 0.355, 0.2457, 0.0375]], "relaxed_in": "r²SCAN", "starting_structure": "a measured one from the Crystallography Open Database"}, "ground_state": {"method": "r²SCAN", "program": "dft", "energy_above_hull_meV_per_atom": 0, "magnetic_order": "none"}, "notes_on_the_results": {"notes": ["The conductivity isn't settled, since in displacements as large as thermal motion's at 600 K the cubic forces are 34.9% of the harmonic ones, and we trust force constants of the lattice at rest only up to 30%. The fitted force constants give no imaginary phonon.", "Its phonons' widths are on average 60.2% of their frequencies, counting none as over 100%, where we trust this perturbation theory only up to 8%. Without four-phonon scattering, whose calculated rates are unsure once they are so high, the mean width would be 28.7%. The solution itself came to 0.49 W/(m K), as a mean over directions. That and the figures below may be far off, and count as no values. In our tests, crystals that were too anharmonic mostly came out at 0.4 to 0.9 times their measured conductivities, but CuI at 4 times. The force constants were fitted to the forces in 70 randomly displaced supercells, with Born charges found by perturbation theory with r²SCAN.", "By direction, the solution came to 0.49 W/(m K) along a, 0.48 along b and 0.49 along c.", "The heat capacity is 2.21 MJ/(m³ K). In displacements as large as classical thermal motion's, the cubic forces are 35% of the harmonic ones. The strongest bonds set that figure, which says little of a loosely held atom. Over all the modes, most of which carry little heat, the phonons' widths are on average 60.2% of their frequencies, and would be 28.7% without four-phonon scattering. Four-phonon collisions make 56% of the scattering of those that carry the heat.", "Half of the heat is carried by phonons below 171 cm⁻¹, and nine tenths below 503, in a spectrum that reaches 540 and whose widest gap runs from 288 to 387. Half is carried by free paths of over 0.10 nm, in modes that hold 7.7% of the heat capacity. Half is carried by phonons that are faster than 1.2 km/s, and half by those that live longer than 0.09 ps. These medians follow whichever modes still carry the heat, so more scattering can raise them.", "By frequency, in steps of 100 cm⁻¹ from zero, the shares of the heat are 34, 22, 23, 1, 10 and 11%. By branch, counted from the lowest at each wavevector, the first 6 carry 9, 8, 7, 1, 0 and 0%, and the other 54 together 74%.", "These are the 8 modes with the largest shares of the heat on this mesh of 315 wavevectors, each with its number of equivalent wavevectors, its frequency, speed and lifetime, and their joint share: branch 1 at q = (0, 1/7, 0), ×2, 14 cm⁻¹, 1.8 km/s, 1.6 ps, 2.2%; branch 3 at q = (0, 1/7, 0), ×2, 27 cm⁻¹, 3.1 km/s, 0.51 ps, 2.1%; branch 2 at q = (0, 0, 1/5), ×2, 14 cm⁻¹, 1.9 km/s, 1.2 ps, 1.6%; branch 1 at q = (0, 1/7, 1/5), ×4, 22 cm⁻¹, 2.1 km/s, 0.38 ps, 1.1%; branch 3 at q = (1/9, 0, 0), ×2, 27 cm⁻¹, 3.4 km/s, 0.25 ps, 1.1%; branch 2 at q = (1/9, 0, −1/5), ×2, 15 cm⁻¹, 2.1 km/s, 0.63 ps, 1.0%; branch 3 at q = (1/9, 0, −1/5), ×2, 27 cm⁻¹, 3.9 km/s, 0.18 ps, 1.0%; branch 1 at q = (1/9, 1/7, −1/5), ×4, 17 cm⁻¹, 1.8 km/s, 0.41 ps, 0.9%. The modes nearest Γ also stand for the longer waves that the mesh misses, so their shares, and those of the lowest frequencies, depend on the mesh. The four-phonon rates are sampled at random, so the lifetime and share of a mode that is scattered mostly that way can be far off.", "It would be 15% higher without four-phonon scattering, the same with one isotope of each element, and the same by relaxation times, which treat every collision as resisting the flow. Tunnelling between modes gives 93% of it, or 0.45 W/(m K), which is left out of the shares of the heat above. In grains of 100 nm, whose walls scatter every phonon, it is 0.49 W/(m K), or 100% as much. That includes 0.45 W/(m K) of tunnelling, which was calculated again with the walls' scattering added to the modes' widths. Of the heat in those grains, tunnelling aside, half is carried below 172 cm⁻¹ and nine tenths below 503, and the lowest three branches carry 24%. Tunnelling isn't calculated again for the mean values without four-phonon scattering and with one isotope of each element, but is held at 0.45 W/(m K).", "By the fitted force constants, the lowest optical mode at Γ is 46 cm⁻¹, with 81% of its kinetic energy on F (38% on F3 and 34% on F2) and 19% on Rb; and the lowest mode of the waves that double the cell, at q = (1/2, 0, 0), is 12 cm⁻¹, with 55% of its kinetic energy on F (29% on F1 and 14% on F3) and 38% on Rb. Under 40 cm⁻¹ the fit can be off by tens of cm⁻¹, and can hide a weak instability. A mode can be low because its atoms are heavy, so these shares needn't show which atom is held most loosely.", "At 600 K its phonons are strongly damped. Heat then also shifts their frequencies, which is left out, and can change the value by a third or more.", "In its harmonic spectrum, by frozen waves, a mode at Γ or on the zone's boundary is too soft, beside the calculation's noise, to be sure of its frequency or that it's real."]}, "run_times": {"this_property": ["Drawing of randomly displaced supercells: 2 s on 4 vCPUs (Intel Xeon).", "r²SCAN single point, 70 runs: from 6 s (60 atoms, 4 k-points) to 37 s (100 atoms, 4 k-points) on 16 vCPUs, summing to 15 min.", "r²SCAN single point, 4 runs (80 atoms, 2 k-points): 17 to 18 s each on 4 vCPUs (AMD EPYC), summing to 69 s.", "r²SCAN DFPT permittivity and Born charges with their ground state (20 atoms, 24 k-points, further k-points of its own for the field's response): 15 s on 16 vCPUs (AMD EPYC).", "phono3py and FourPhonon, phonon Boltzmann transport with three-phonon scattering and randomly sampled four-phonon processes, after a fit of force constants to given forces (20 atoms, 315 three-phonon q-points): 6.0 min on 16 vCPUs (AMD EPYC).", "Together these used 5.7 vCPU-hours."]}}